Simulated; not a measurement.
{"formula": "LiMnF4", "space_group": "P2_1/c", "property": "orbital make-up of the electronic states", "method": {"name": "r²SCAN+U (U = 1.7 eV on Mn), with Löwdin's projections of the states", "program": "our DFT code", "known_error": "In our tests on eleven compounds of Cr to Ni, VASP's U, which acts on other orbitals than our DFT code's, gave the d states 1 to 9 points more of the valence edge, in one made the lowest empty state another band's, and moved the d states' centre up by up to 0.4 eV and the anion's p down by up to 0.6 in the five where those were compared, while another choice of orbitals often changes a share by 10 to 60% of itself."}, "notes": ["Our DFT code projects the states on free atoms' orbitals, made orthogonal by Löwdin's method, and our own script averages over energy, so counts and shares are approximate.", "A shell's centre is the mean energy of the middle 80% of its filled states, over all its element's atoms, and its marks are the means around their 10% and 90% points. Its count includes its share of the bonds, so a formally empty shell has one too.", "What a shell has below the lowest energy that is counted, as in the 2s bands of N, O and F, is left out, so its count can be short.", "Energies are from the valence-band top, and states are counted down to −12 eV. A shell may have gaps between its marks, so its centre is a mean and needn't be a level. Weight in a distant band can pull a mark far out, and the centre too.", "The U lowers the filled states of the shell that it acts on and raises the empty ones, so these figures depend on its size.", "The shares of the highest filled and the lowest empty state are means over any states that are degenerate with them. Those within 0.3 eV can differ, since a flatter band nearby can outweigh that state.", "The rest of the states lies in shells that aren't named, such as most elements' outer s, or in no orbital, as between the atoms. Most metals' empty p shells aren't projected on, so their neighbours' counts and shares take in part of that weight.", "The remaining notes are on the crystal's structure and ground state.", "In our tests on five chlorides and bromides, the gap in r²SCAN with a U was up to 1.5 eV too narrow. We have tested no fluoride, whose gap may be several eV too narrow.", "r²SCAN+U can choose the wrong magnetic order, or give one to a crystal that really has none."], "caution": "The crystal's structure or ground state is in some doubt; see the notes after the results.", "values": {"filled_shells": {"Mn 3d": {"electrons_per_atom": 4.7, "centre_eV": -3.7, "lower_mark_eV": -6.0, "upper_mark_eV": -1.1}, "F 2p": {"electrons_per_atom": 5.7, "centre_eV": -3.81, "lower_mark_eV": -5.7, "upper_mark_eV": -2.2}}, "shares_within_0.3_eV_of_the_valence_band_top_percent": {"Mn 3d": 54, "F 2p": 42, "the rest": 3}, "shares_within_0.3_eV_of_the_conduction_band_bottom_percent": {"Mn 3d": 63, "F 2p": 33, "the rest": 4}, "shares_of_the_highest_filled_state_percent": {"Mn 3d": 53, "F 2p": 44, "the rest": 3}, "shares_of_the_lowest_empty_state_percent": {"Mn 3d": 64, "F 2p": 31, "the rest": 5}, "other_spins_edge_below_the_valence_band_top_eV": 2.08, "other_spins_edge_above_the_conduction_band_bottom_eV": 1.82, "top_and_bottom_have_opposite_spins": false}, "structure": {"cell": {"a": 5.401, "b": 4.626, "c": 5.716, "beta": 113.51}, "sites": [["Li", "2a", 0, 0, 0], ["Mn", "2d", 0.5, 0, 0.5], ["F", "4e", 0.1735, 0.1852, 0.3575], ["F", "4e", 0.3483, 0.7163, 0.6377]], "relaxed_in": "r²SCAN+U (U = 1.7 eV on Mn)", "starting_structure": "a calculated one from the Open Quantum Materials Database"}, "ground_state": {"method": "r²SCAN+U", "program": "our DFT code", "energy_above_hull_meV_per_atom": 0, "magnetic_order": "ferromagnetic", "kind_of_order_is_decided_in_this_method": false}, "notes_on_the_results": {"notes": ["The remaining notes are on the crystal's structure and ground state.", "The magnetic order is undecided, since the lowest states are too close to rank with confidence.", "The gap depends on the order: in r²SCAN+U and on the same k-points, another state, with opposed spins and no net moment, has a gap that is 0.14 eV wider.", "The electrons with a U may settle in several states, and this is the lowest that a search found in this cell."]}, "run_times": {"this_property": ["Our DFT code, r²SCAN+U single point with density of states (12 atoms, 150 k-points, 1,452-point k-mesh for the density of states, spin-polarised): 47 s on 16 vCPUs (AMD EPYC)."]}}